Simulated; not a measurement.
{"formula": "ZnH2Se2O8", "space_group": "P2_1/c", "property": "band gap", "method": {"name": "HSE06, without phonons or spin–orbit coupling, but for the values that name the coupling", "program": "dft"}, "structure": {"cell": {"a": 5.053, "b": 8.673, "c": 8.266, "beta": 118.89}, "sites": [["Zn", "2a", 0, 0, 0], ["H", "4e", 0.4277, 0.0092, 0.6429], ["Se", "4e", 0.3305, 0.6833, 0.2852], ["O", "4e", 0.0388, 0.6347, 0.3068], ["O", "4e", 0.3086, 0.5883, 0.0965], ["O", "4e", 0.3138, 0.6353, 0.7253], ["O", "4e", 0.3474, 0.1442, 0.0333]], "relaxed_in": "r²SCAN", "starting_structure": "a measured one from the Crystallography Open Database"}, "values": {"band_gap_eV": 5.17, "gap_type": "direct", "valence_top_at": "Γ", "conduction_bottom_at": "Γ", "least_direct_gap_eV": 5.17, "band_gap_with_spin_orbit_eV": 5.17}, "ground_state": {"method": "r²SCAN", "program": "dft", "energy_above_hull_meV_per_atom": 15, "band_gap_eV": 3.79, "magnetic_order": "none"}, "notes_on_the_results": {"notes": ["Spin–orbit coupling doesn't change the gap in r²SCAN on this structure, and so is taken not to change HSE06's."], "on_the_method": {"known_error": "In our tests on crystals other than halides to which it gave 4 to 6 eV, HSE06 missed 14 measured band gaps by 0.4 eV on average, nearly always too narrow, and 28 edges of absorption by as much, either way."}}, "run_times": {"this_property": ["HSE06 single point with band energies (26 atoms, 20 k-points, bands at 7 k-points): 33 s on 16 vCPUs (AMD EPYC).", "r²SCAN+SOC single point with band energies (26 atoms, 36 k-points, with a search for the band edges over many further k-points): 37 s on 16 vCPUs (AMD EPYC).", "Together these used 19 vCPU-minutes.", "Of these, the runs added for a study of the band edges with spin–orbit coupling (methods run: r²SCAN+SOC) used 9.9 vCPU-minutes.", "A calculation may also rest on runs that weren't added for it."]}}